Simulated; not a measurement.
{"material": "amorphous Sb₈Ge₅S₅₀Te₃₇", "nominal_atomic_percent": {"Ge": 5.0, "S": 50.0, "Sb": 8.0, "Te": 37.0}, "how_its_cells_were_made": "A learned potential (a NEP) cooled 6 melts of about 100 atoms (starting temperature 1200 K) at 0.7 K/ps, under 0.3 GPa, and another, PET-MAD, annealed them. VASP, in r²SCAN+rVV10 without spin, then relaxed each glass's atoms and volume at 0 K. The melts were cooled under a load, which was chosen to bring six trial glasses near their measured densities. So fast a quench leaves more disorder than a real glass has, and the composition may really crystallise or unmix.", "cell": "Number 3 of 6. One cell's values scatter about the glass's.", "atoms_in_the_cell": {"Ge": 5, "S": 50, "Sb": 8, "Te": 37}, "structure": {"method": "A learned potential's quench, last relaxed in r²SCAN+rVV10 by our DFT code.", "cubic_cell_side_angstrom": 14.414, "positions_angstrom": {"Ge": [[13.94, 3.07, 3.06], [3.71, 12.36, 5.75], [2.33, 2.92, 0.97], [11.87, 6.25, 12.79], [6.01, 11.66, 0.85]], "S": [[5.16, 7.24, 2.67], [7.14, 6.95, 11.57], [13.33, 14.03, 13.0], [10.25, 5.24, 13.92], [10.62, 8.5, 1.96], [9.66, 1.97, 4.31], [10.64, 14.34, 1.48], [12.6, 11.25, 4.59], [4.66, 10.69, 2.32], [4.2, 10.18, 5.82], [7.78, 1.17, 14.39], [12.65, 2.13, 9.48], [1.69, 3.68, 2.97], [2.88, 13.33, 7.58], [1.62, 1.9, 5.77], [12.96, 10.67, 10.57], [10.88, 2.31, 12.86], [13.46, 1.05, 3.94], [8.15, 7.09, 4.25], [13.07, 4.96, 11.42], [5.69, 13.13, 5.09], [1.26, 9.86, 0.28], [13.73, 8.88, 7.43], [6.83, 11.58, 8.65], [6.75, 10.08, 13.76], [2.1, 12.82, 4.26], [1.12, 1.1, 0.6], [3.66, 8.59, 12.04], [5.24, 7.35, 8.65], [9.62, 8.68, 12.83], [9.38, 12.55, 5.53], [5.0, 13.2, 14.06], [11.4, 11.46, 11.63], [5.25, 5.29, 3.24], [5.02, 10.91, 9.29], [7.26, 11.28, 12.2], [0.11, 9.65, 12.98], [7.67, 12.45, 2.09], [1.71, 4.22, 13.73], [7.77, 2.94, 7.45], [3.57, 10.47, 12.68], [4.5, 2.44, 1.04], [10.89, 7.79, 11.48], [13.16, 6.97, 0.04], [13.24, 4.5, 4.68], [1.35, 1.39, 11.27], [1.85, 9.97, 9.74], [4.69, 5.56, 13.89], [12.78, 3.44, 1.23], [13.32, 0.46, 8.37]], "Sb": [[0.83, 11.46, 11.47], [8.9, 13.39, 0.03], [11.66, 1.87, 5.66], [11.56, 5.96, 1.61], [9.91, 2.19, 0.78], [14.4, 2.45, 13.24], [6.16, 10.81, 4.32], [0.88, 13.99, 6.14]], "Te": [[11.12, 0.03, 12.14], [4.13, 7.75, 0.26], [2.82, 5.25, 6.14], [7.22, 4.13, 2.3], [11.1, 10.36, 13.84], [4.16, 4.11, 10.72], [13.55, 6.78, 3.87], [13.8, 6.8, 9.93], [13.26, 12.83, 0.82], [10.24, 10.99, 4.07], [8.18, 5.44, 10.07], [7.81, 8.39, 6.89], [10.41, 2.64, 8.74], [9.15, 4.56, 4.29], [10.78, 5.26, 7.45], [5.62, 2.27, 4.82], [7.07, 0.82, 8.38], [10.36, 8.45, 5.83], [7.41, 1.3, 11.05], [7.09, 5.63, 13.66], [1.64, 9.8, 4.05], [1.91, 7.02, 3.58], [8.24, 8.19, 2.14], [11.48, 13.77, 7.04], [4.83, 1.77, 11.94], [6.25, 5.01, 8.12], [8.41, 9.78, 9.23], [13.66, 10.1, 2.64], [3.65, 2.36, 6.92], [1.53, 12.3, 0.46], [2.91, 6.79, 8.4], [1.61, 3.3, 9.91], [5.04, 12.17, 11.52], [0.83, 10.74, 7.72], [13.49, 5.32, 7.64], [11.45, 9.73, 8.05], [4.67, 0.75, 2.77]]}}, "density": {"method": "The volume that VASP's r²SCAN+rVV10 gave after the learned potential's quench.", "known_error": "It was about 4% under the measured density in 32 chalcogenide glasses and films.", "g_per_cm3": 4.25}, "thermal_conductivity": {"method": "Calculated by the harmonic theory of Allen and Feldman, in r²SCAN+rVV10 without spin, by our plane-wave PAW DFT code. That relaxed the cell's atoms again at its volume, to 0.003 eV/Å, and found its force constants by perturbation theory, at 300 eV and Γ. They were interpolated to 4×4×4 wavevectors. The long-ranged forces of the Born charges are left out in this cell, where the filled and empty levels at that k-point, which may be a defect's, lie within 0.5 eV, and the levels there are smeared by 0.05 eV. A mode's diffusivity sums its couplings to the others by the heat flux, and we gave that sum's delta function a Gaussian's standard deviation of 0.42 meV, which is four spacings of the lower half of the modes. The modes have Bose–Einstein statistics, and the structure is frozen at every temperature. Anharmonicity, the long free paths of sound waves, any electrons' heat and a film's interfaces are left out.", "known_error": "It usually reads low, and it failed its check on changes. For about 35 chalcogenide glasses and films at room temperature, it gave a median of about 0.75 of the measured value, and 0.6 to 1.15 for eight in ten. Most bulk selenides read about 0.7, as did Ge₂Sb₂Te₅, the best-measured film, while one laboratory's films and two Te-rich glasses mostly read high. It followed the changes among bulk Ge–Ga–Se glasses, but among like tellurides it did worse than assuming none. Other temperatures are unchecked, and many such glasses soften or crystallise below 600 K.", "cautions": ["Some of these results are doubtful; see the notes after them."], "at_300_k_w_per_m_k": 0.139, "along_x_y_and_z_at_300_k_w_per_m_k": [0.14, 0.134, 0.144], "by_temperature_w_per_m_k": {"100 K": 0.127, "150 K": 0.134, "200 K": 0.137, "250 K": 0.138, "300 K": 0.139, "400 K": 0.14, "500 K": 0.141, "600 K": 0.141}, "notes_on_the_results": {"cautions": ["In this cell, some interpolated modes away from Γ are imaginary, and are left out."]}}, "run_times": ["r²SCAN+rVV10 relaxation, perturbation theory and Allen–Feldman sums in our DFT code (100 atoms): 627 s on 16 vCPUs (AMD EPYC)."]}